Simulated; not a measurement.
{"formula": "HfMn4Al8", "space_group": "I4/mmm", "property": "a calculation that gave no result", "of": {"calculation": "magnetocrystalline anisotropy", "settings": {"functional": "r2SCAN", "self-consistent": false}}, "method": {"name": "magnetocrystalline anisotropy, for the crystal as relaxed in r²SCAN", "program": "dft"}, "notes": ["The remaining notes are on the crystal's structure and ground state.", "r²SCAN can give a metal moments that are too large, or that the real one lacks, and can choose the wrong order."], "caution": "The crystal's structure or ground state is in some doubt; see the notes after the results.", "structure": {"cell": {"a": 8.643, "c": 5.149}, "sites": [["Hf", "2a", 0, 0, 0], ["Mn", "8f", 0.25, 0.25, 0.25], ["Al", "8i", 0.3375, 0, 0], ["Al", "8j", 0.2802, 0.5, 0]], "relaxed_in": "r²SCAN", "starting_structure": "a calculated one, made by putting other elements into a structure from the Materials Project or the Crystallography Open Database and relaxing it with the learned potential PET-OMat"}, "ground_state": {"method": "r²SCAN", "program": "dft", "energy_above_hull_meV_per_atom": 34, "magnetic_order": "ferromagnetic", "kind_of_order_is_decided_in_this_method": false}, "notes_on_the_results": {"notes": ["The anisotropy is not settled, since spin–orbit coupling cants the spins or mixes the levels too strongly for second variation to hold. Second variation gives K = −26.99 MJ/m³, which isn't given as a value. Spin–orbit coupling is added to the collinear state by second variation. In r²SCAN the spin moments within atomic spheres are Hf −0.27, Mn 2.61, Al1 −0.05, Al2 −0.07 μB. The net spin moment gives μ₀M = 0.58 T. The finest k-mesh has 2,744 points, with 112 empty bands and a smearing of 0.1 eV.", "The remaining notes are on the crystal's structure and ground state.", "The magnetic order is undecided, since the lowest states are too close to rank with confidence."]}, "run_times": {"this_calculation": ["r²SCAN single point with force-theorem magnetic anisotropy, 2 runs (13 atoms, 7×7×7 k-mesh, spin-polarised): 28 s and 96 s (14×14×14 k-mesh for the non-self-consistent bands) on 16 vCPUs (AMD EPYC).", "pymatgen, Ewald sums of magnetic dipoles: 1 s on 4 vCPUs (AMD EPYC).", "Together these used 33 vCPU-minutes."]}}